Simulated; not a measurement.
{"material": "amorphous SiO₂/largely crystalline HfO₂ with an oxide layer of 50% Ac and 50% Sn", "family": "dipole layers between amorphous silica and largely crystalline hafnia", "design": {"dopant": "Ac", "codopant": "Sn", "share": 50}, "added_cations_1e14_per_cm2": {"Ac": 3.63, "Sn": 3.63}, "method": "Learned potentials made this structure. NEP89 quenched the two films, and PET-MAD relaxed them, and then, with every mass set to 25 u, melted the middle of the stack at 5000 K, held it at 3200 K for 4.5 ps, cooled it to 1400 K in 9 ps and then to 100 K, and relaxed it. r²SCAN at 500 eV (PAW, Γ point, dipole correction) then relaxed it for up to 12 steps, towards 0.12 eV/Å. Atoms tagged 0 stayed where the potentials put them, and those tagged 2 moved as one body. The undoped stacks' and crystalline oxides' values were calculated beforehand in the DFT code, with the same PAW files. A threshold shift is the vacuum step of a blank, which is the same stack with a layer of HfO₂, less this stack's.", "check_against_measurements": "This method missed its check: for six elements, differences between mean shifts were 0.32 V off, where 0.25 was allowed and predicting no change gives 0.44. That supports a large change's direction, and not its size. The other quantities are unchecked. No measured shift was compared for Ac. No measured shift was compared for Sn.", "limits": "There is no silicon channel, gate metal or fixed charge, and the layer was put at the interface by hand. The potentials have no explicit long-range electrostatics. PET-MAD's energies favour large dipoles more than r²SCAN's do, so it probably exaggerates differences between layers. The slab's free faces can set its gap. The melt's height is fixed by an assumed volume for each oxide, which the added thickness mostly repeats.", "note": "This is one small glass. Its step scatters from glass to glass by 0.6 to 1.2 V, depending on the layer, so only the mean of many is a prediction. A state's shares are as the DFT code divides it among the atoms, and another division would give other shares.", "zero_of_the_shifts": "The blank only adds HfO₂ to HfO₂, which should shift nothing, yet its vacuum step lies 0.26 ± 0.05 V from that of the stack with no layer, for an unknown cause. So the zero of these shifts is unsure by about that much, and those from the blank were mostly more negative than the measured ones.", "threshold_shift_of_all_cells_V": {"mean": -0.503, "standard_error": 0.077, "cells": 111, "mean_from_the_stack_with_no_layer": -0.244}, "r2SCAN": {"vacuum_step_hafnia_less_silica_eV": -0.815, "slab_gap_eV": 1.907, "highest_filled_state_shares": {"Si": 0.0, "O": 0.95, "Hf": 0.05, "Ac": 0.0, "Sn": 0.0}, "lowest_empty_state_shares": {"Si": 0.02, "O": 0.55, "Hf": 0.0, "Ac": 0.03, "Sn": 0.4}, "threshold_shift_V": 0.194, "largest_force_left_eV_per_angstrom": 0.738, "dopants": {"Ac": {"effective_coordination_number": 5.33, "oxygen_bond_angstrom": 2.499, "share_of_its_oxygens_on_Si": 0.63, "share_of_its_oxygens_on_Hf": 0.21}, "Sn": {"effective_coordination_number": 4.3, "oxygen_bond_angstrom": 1.977, "share_of_its_oxygens_on_Si": 0.4, "share_of_its_oxygens_on_Hf": 0.33}}, "Si_O_Si_bridges": 41, "oxygens_on_one_Si": 14, "O_O_bonds": 0}, "structure_from_the_learned_potentials": {"cell_angstrom": [10.5, 10.5, 30.0], "elements": "Si O O Si Si O O O O Si O O O Si O Si O Si O O O O Si O Si Si Si Si O O Si O O O Si Si Si Si O O O O Si O O O Si O O O O O O O O Si O O O O O O O O O Si O Si O Si O Si O O O Hf O O Hf O Hf Hf Hf O O Hf Hf O Hf O O O Hf O Hf O O O O O Hf Hf O O Hf O Hf O O O O O O Hf Hf O O Hf O O O O O Hf O Hf O O O Hf O Hf O O O Hf Hf O O Hf O O O O O Ac O O Ac O Sn Sn O O O O O O O O Sn Ac O Ac Sn O", "tags": "0111101011101010110111000111001100110100100001010011111111011110001000012122112121212112222112111121222122111121111221221211222222122112121121211111111111111111111111", "positions_angstrom": [[6.169, 8.598, 8.641], [3.051, 5.812, 13.567], [9.903, 3.197, 9.747], [9.798, 10.072, 11.101], [7.972, 3.004, 13.029], [3.147, 6.063, 6.882], [2.86, 5.181, 10.745], [7.966, 6.501, 6.138], [5.372, 7.982, 9.913], [8.046, 7.933, 12.311], [7.606, 1.478, 13.334], [3.481, 0.656, 8.302], [0.245, 1.949, 13.935], [1.668, 5.991, 7.572], [6.46, 8.291, 12.223], [1.436, 3.488, 6.273], [5.146, 0.962, 10.345], [1.472, 8.904, 15.327], [7.749, 8.847, 8.832], [0.503, 0.181, 11.959], [4.172, 3.461, 12.028], [1.622, 7.278, 11.746], [9.06, 3.06, 6.618], [9.16, 4.525, 7.263], [2.323, 1.757, 8.489], [10.444, 3.798, 11.139], [5.422, 4.548, 12.495], [1.594, 6.172, 10.578], [2.502, 4.258, 5.26], [5.231, 5.897, 5.482], [8.873, 7.892, 9.535], [2.148, 5.22, 17.325], [0.892, 1.212, 9.011], [1.892, 6.64, 9.052], [5.304, 7.476, 11.436], [0.035, 1.156, 17.278], [6.396, 6.218, 6.626], [2.742, 7.235, 12.965], [6.425, 4.864, 7.563], [9.197, 1.808, 7.652], [9.322, 3.462, 12.219], [5.918, 7.503, 7.481], [6.14, 3.351, 6.986], [2.119, 2.193, 6.937], [5.834, 2.175, 8.056], [2.952, 2.822, 9.58], [3.899, 4.96, 5.909], [3.99, 7.996, 12.202], [10.445, 3.09, 5.678], [4.702, 3.563, 6.237], [0.721, 4.875, 15.13], [2.682, 0.788, 13.318], [0.206, 5.36, 10.798], [0.561, 10.017, 14.526], [5.474, 5.87, 11.557], [2.872, 3.601, 11.004], [1.405, 3.197, 11.612], [9.116, 0.732, 10.179], [7.493, 2.953, 6.104], [5.537, 4.85, 14.064], [8.365, 7.164, 10.91], [10.099, 8.853, 10.037], [0.422, 7.844, 15.978], [9.209, 6.753, 8.47], [0.376, 6.528, 6.651], [5.028, 0.92, 8.72], [8.761, 9.434, 12.207], [9.854, 1.72, 9.134], [5.696, 10.062, 8.22], [9.309, 6.097, 7.021], [1.32, 4.409, 7.633], [1.104, 0.677, 13.415], [7.33, 10.17, 22.923], [8.294, 3.778, 14.471], [2.076, 2.435, 24.688], [5.58, 3.806, 23.213], [7.325, 8.826, 19.106], [9.06, 8.805, 21.041], [3.832, 6.39, 24.316], [2.061, 8.805, 21.137], [2.08, 3.805, 23.215], [5.636, 10.042, 19.226], [9.079, 9.057, 23.215], [5.612, 8.802, 21.035], [5.583, 5.245, 24.739], [7.284, 2.192, 20.529], [0.299, 7.468, 20.6], [7.328, 7.645, 22.731], [0.332, 6.392, 24.316], [0.327, 7.644, 22.731], [9.08, 7.686, 24.689], [3.772, 8.929, 19.245], [2.06, 10.051, 19.543], [5.582, 10.495, 24.738], [2.155, 4.916, 19.366], [2.032, 1.034, 20.883], [9.2, 5.151, 17.077], [7.354, 3.587, 19.09], [2.077, 7.685, 24.691], [7.323, 0.8, 18.986], [2.079, 9.056, 23.217], [7.332, 6.391, 24.315], [3.825, 7.644, 22.732], [5.437, 1.023, 20.608], [0.33, 1.142, 24.313], [0.33, 10.169, 22.925], [0.301, 2.299, 20.612], [5.627, 6.271, 20.809], [0.354, 8.956, 19.205], [0.308, 6.263, 18.87], [0.326, 2.393, 22.729], [7.336, 6.103, 18.947], [2.456, 9.535, 16.46], [9.016, 4.855, 19.275], [7.32, 7.399, 20.578], [9.08, 10.495, 24.739], [3.823, 2.393, 22.73], [5.577, 4.906, 19.151], [0.332, 4.921, 22.926], [2.081, 10.494, 24.739], [2.095, 3.567, 21.071], [5.577, 2.436, 24.684], [2.03, 6.328, 20.825], [3.883, 7.43, 20.624], [2.083, 5.243, 24.74], [3.83, 1.142, 24.314], [9.077, 2.436, 24.685], [3.83, 4.92, 22.925], [5.578, 7.686, 24.687], [9.08, 3.807, 23.213], [9.059, 3.551, 21.048], [7.331, 1.143, 24.312], [3.829, 10.169, 22.925], [9.103, 6.258, 20.775], [1.448, 1.517, 16.572], [5.579, 9.057, 23.214], [3.786, 2.251, 20.547], [7.325, 2.396, 22.728], [5.553, 3.523, 21.01], [8.99, 10.075, 19.305], [9.081, 5.245, 24.739], [9.114, 1.04, 20.73], [7.331, 4.922, 22.923], [3.862, 6.121, 19.1], [2.362, 8.25, 14.161], [8.27, 9.864, 14.962], [5.131, 10.192, 17.193], [8.369, 7.363, 13.75], [7.27, 5.849, 15.725], [9.52, 2.323, 16.767], [3.419, 0.825, 16.723], [10.108, 3.305, 15.189], [9.559, 10.334, 17.175], [0.382, 1.007, 18.895], [0.339, 3.724, 19.178], [5.499, 4.988, 17.092], [3.441, 0.955, 18.757], [4.098, 2.172, 15.529], [5.891, 9.982, 14.489], [3.792, 3.606, 19.068], [5.205, 8.575, 15.831], [3.603, 4.491, 15.543], [6.73, 3.626, 12.171], [5.022, 0.81, 12.702], [0.45, 6.057, 16.808], [7.242, 8.208, 16.214]]}, "structure_after_r2SCAN": {"cell_angstrom": [10.5, 10.5, 30.0], "elements": "Si O O Si Si O O O O Si O O O Si O Si O Si O O O O Si O Si Si Si Si O O Si O O O Si Si Si Si O O O O Si O O O Si O O O O O O O O Si O O O O O O O O O Si O Si O Si O Si O O O Hf O O Hf O Hf Hf Hf O O Hf Hf O Hf O O O Hf O Hf O O O O O Hf Hf O O Hf O Hf O O O O O O Hf Hf O O Hf O O O O O Hf O Hf O O O Hf O Hf O O O Hf Hf O O Hf O O O O O Ac O O Ac O Sn Sn O O O O O O O O Sn Ac O Ac Sn O", "tags": "0111101011101010110111000111001100110100100001010011111111011110001000012122112121212112222112111121222122111121111221221211222222122112121121211111111111111111111111", "positions_angstrom": [[6.169, 8.598, 8.641], [3.01, 5.667, 13.344], [9.872, 3.204, 9.736], [9.742, 10.091, 11.068], [7.985, 2.994, 13.015], [3.147, 6.063, 6.882], [2.821, 5.196, 10.716], [7.966, 6.501, 6.138], [5.497, 7.991, 9.977], [8.123, 7.898, 12.353], [7.865, 1.438, 13.336], [3.481, 0.656, 8.302], [0.369, 1.995, 13.955], [1.668, 5.991, 7.572], [6.507, 7.982, 12.42], [1.436, 3.488, 6.273], [5.168, 1.005, 10.311], [1.704, 8.965, 15.197], [7.749, 8.847, 8.832], [0.428, 0.232, 11.929], [4.117, 3.46, 11.987], [1.599, 7.32, 11.714], [9.06, 3.06, 6.618], [9.16, 4.525, 7.263], [2.323, 1.757, 8.489], [10.416, 3.842, 11.097], [5.368, 4.507, 12.455], [1.564, 6.196, 10.558], [2.502, 4.258, 5.26], [5.231, 5.897, 5.482], [8.873, 7.894, 9.532], [1.966, 5.369, 17.304], [0.892, 1.212, 9.011], [1.892, 6.64, 9.052], [5.386, 7.356, 11.441], [-0.085, 1.374, 17.269], [6.396, 6.218, 6.626], [2.77, 7.14, 12.85], [6.425, 4.864, 7.563], [9.197, 1.808, 7.652], [9.298, 3.562, 12.216], [5.918, 7.503, 7.481], [6.14, 3.351, 6.986], [2.119, 2.193, 6.937], [5.834, 2.175, 8.056], [2.931, 2.838, 9.566], [3.899, 4.96, 5.909], [4.036, 7.864, 12.131], [10.445, 3.09, 5.678], [4.702, 3.563, 6.237], [0.588, 5.214, 15.016], [2.728, 0.824, 13.103], [0.171, 5.401, 10.771], [0.762, 10.024, 14.401], [5.517, 5.736, 11.422], [2.819, 3.626, 10.974], [1.357, 3.226, 11.594], [9.067, 0.753, 10.159], [7.493, 2.953, 6.104], [5.486, 4.891, 13.999], [8.416, 7.156, 10.931], [10.091, 8.874, 10.027], [0.701, 8.144, 16.146], [9.209, 6.753, 8.47], [0.376, 6.528, 6.651], [5.028, 0.92, 8.72], [8.668, 9.459, 12.144], [9.854, 1.72, 9.134], [5.696, 10.062, 8.22], [9.309, 6.097, 7.021], [1.32, 4.409, 7.633], [1.172, 0.736, 13.302], [7.129, 10.647, 22.902], [8.249, 3.819, 14.429], [1.875, 2.911, 24.668], [5.38, 4.283, 23.193], [7.12, 9.263, 19.075], [8.854, 9.26, 21.012], [3.631, 6.866, 24.295], [1.876, 9.264, 21.109], [1.879, 4.281, 23.195], [5.451, 10.507, 19.358], [8.878, 9.533, 23.195], [5.41, 9.261, 21.018], [5.382, 5.721, 24.719], [7.104, 2.675, 20.539], [0.123, 7.907, 20.575], [7.128, 8.121, 22.711], [0.131, 6.868, 24.295], [0.126, 8.12, 22.711], [8.879, 8.162, 24.668], [3.57, 9.377, 19.186], [1.858, 10.508, 19.568], [5.381, 10.971, 24.718], [1.974, 5.335, 19.379], [1.84, 1.511, 20.854], [9.058, 5.544, 17.092], [7.169, 4.019, 19.042], [1.876, 8.161, 24.67], [7.117, 1.243, 19.048], [1.878, 9.532, 23.197], [7.131, 6.868, 24.294], [3.624, 8.12, 22.712], [5.258, 1.49, 20.699], [0.129, 1.618, 24.293], [0.129, 10.646, 22.905], [0.096, 2.752, 20.611], [5.415, 6.742, 20.769], [0.169, 9.414, 19.19], [0.197, 6.691, 18.83], [0.125, 2.869, 22.709], [7.138, 6.528, 18.927], [3.027, 9.642, 16.011], [8.82, 5.295, 19.266], [7.13, 7.833, 20.553], [8.879, 10.971, 24.719], [3.622, 2.869, 22.709], [5.371, 5.348, 19.144], [0.131, 5.397, 22.906], [1.88, 10.97, 24.719], [1.915, 4.03, 21.049], [5.376, 2.913, 24.664], [1.843, 6.781, 20.823], [3.67, 7.873, 20.596], [1.882, 5.72, 24.72], [3.63, 1.619, 24.293], [8.876, 2.913, 24.664], [3.629, 5.396, 22.905], [5.377, 8.162, 24.667], [8.879, 4.283, 23.193], [8.842, 4.018, 21.021], [7.13, 1.619, 24.292], [3.628, 10.645, 22.905], [8.93, 6.725, 20.729], [1.408, 1.131, 16.652], [5.378, 9.533, 23.194], [3.617, 2.724, 20.578], [7.125, 2.872, 22.708], [5.37, 4.01, 20.976], [8.779, 10.522, 19.356], [8.88, 5.721, 24.719], [8.928, 1.501, 20.748], [7.13, 5.398, 22.903], [3.644, 6.568, 19.058], [2.519, 8.049, 14.17], [8.391, 9.936, 14.826], [5.136, 10.661, 17.227], [8.589, 7.516, 13.829], [7.11, 5.859, 15.686], [9.783, 2.74, 16.666], [3.395, 1.186, 16.833], [10.164, 3.522, 14.935], [9.281, 10.705, 17.125], [0.149, 1.422, 18.891], [0.139, 4.16, 19.186], [5.257, 5.348, 17.066], [3.379, 1.369, 18.802], [3.949, 2.352, 15.442], [5.909, 10.211, 14.378], [3.619, 4.025, 19.057], [5.075, 9.287, 15.836], [3.438, 4.681, 15.514], [6.612, 3.431, 12.241], [5.057, 1.078, 12.587], [0.34, 6.304, 16.798], [6.641, 8.182, 16.078]]}, "run_times": ["melt and quench of 2 cells with the learned potential PET-MAD, 64 runs (166 atoms): 2,729 to 7,114 s each on 4 vCPUs (AMD EPYC, Intel Xeon).", "r²SCAN relaxation, 127 runs (166 atoms): 375 to 3,554 s each on 16 vCPUs (AMD EPYC, Intel Xeon).", "HSE06 single point, 3 runs (166 atoms): 745 to 1,917 s each on 16 vCPUs (AMD EPYC, Intel Xeon)."]}